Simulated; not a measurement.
{"property": "capture of carriers at a defect's level", "host": "β-Ga₂O₃", "formula": "Ga2O3", "space_group": "C2/m", "defect": "a vacancy of O", "symbol": "v_O", "level": "(+1/0)", "lies_on": "site 1 of O's 3 kinds (3 Ga at a mean 1.91 Å in the crystal)", "method": "Every value is calculated by DFT, and not measured, in our plane-wave PAW DFT code. Each is under its method's name: the screened hybrid HSE06; DD-r²SCAN, which is r²SCAN with a share of 1/ε∞ = 0.265 of unscreened exact exchange; the middle-range hybrid HISS; or plain r²SCAN, whose gap is too narrow. The cell has 170 sites, on r²SCAN's lattice, with one mean-value k-point and smooth cutoffs centred on 510 eV (HSE06 and HISS) and 540 eV (DD-r²SCAN and r²SCAN). Each charge's start came from a search of many sites, shapes and spins in r²SCAN and HSE06, on an earlier build. HSE06 relaxed those starts. To find two states that a downhill path joins, one charge's structure is then given the other charge and relaxed. Each method relaxed both states at those spins, and followed each along the line through the minima, with closed shells kept unpolarised. Lower electronic states were searched for at both minima's structures, and not at the other points. The points take a looser SCF tolerance than the default, which moved a test's energy by under 0.2 meV. Where the carrier leaves its orbital on the defect, the difference of the two curves is extended as a straight line. Levels have Kumagai and Oba's correction (Phys. Rev. B 89, 195205), and count from that method's own band edges. The ions beyond the cell are added, as a second vibration that a point charge displaces, to the relaxation energies, Huang–Rhys factors, light, barriers and cross-sections. Cross-sections follow Alkauskas, Yan and Van de Walle (Phys. Rev. B 90, 075202), on each method's anharmonic curves. All take HSE06's electron–phonon coupling with the bands within 26 meV of the edge, uncorrected for the cell's charge, and a point charge's Sommerfeld factor at HSE06's harmonic mean mass. That analysis is by our own code. There is no spin–orbit coupling, dispersion term, vibrational entropy or narrowing of the gap by vibrations.", "lab_check": {"result": "This kind missed most of the marks that were set before it was compared with measurements. Only its levels passed. The figures are HSE06's, mostly for Si, Ge and GaN, and no gate oxide or silicon nitride was checked.", "levels": "Passed in HSE06 and DD-r²SCAN, and missed in the other two. 55 of 57 were found, and missed by 0.13 eV on average (10% of the gap), and by up to 0.67. DD-r²SCAN's missed by 0.13, HISS's by 0.18 and r²SCAN's by 0.28. Differences within a host missed by 0.14 eV, which is 90% of their mean size, though those over 0.2 eV had the right sign in 93% of pairs. The only three in oxides (Ga₂O₃ and ZnO) were all about 0.4 eV too shallow (34 to 71% of their depth). HSE06's gaps of GaN and AlN are 8% too narrow, and the other hybrids' 5 to 16% too wide. Oxides' gaps may be further off.", "relaxation_energies": "Missed. 20 were too large by 0.17 eV on average (53% of the measured mean), as an offset and not a factor, and the other hybrids' were larger still. In GaN about 0.07 eV of that comes from how the measured ones are defined. Changes within a host were good to 28%, and those over 0.1 eV had the right sign in 96% of pairs. Ten phonon energies were 37% too low, largely as they leave out the ions beyond the cell.", "light": "Missed. All 16 energies were too low, by 0.45 eV on average (17%; DD-r²SCAN's missed by 12% and HISS's by 11%) and by up to 1.3 in ZnO, though changes over 0.2 eV within a host all had the right sign. Ten widths in GaN were within 11% on average, but their order was unreliable.", "cross_sections": "Missed badly. 30 of 44 got a value. The 16 that release under three times their relaxation energy were off by a median factor of 10, and by up to 10⁵. The other 14 were off by a median factor of about 6,000, and by up to 10¹⁰ or more, nearly all too low, as were all 7 at attractive centres.", "barriers": "Missed. The cross-sections' own had a value for only 11, which missed by 0.02 eV on average, or as much as their size. Of the 16 classical barriers on the curves, 8 were under 0.1 eV, and the rest were 0.12 to 2.3 eV. So a high barrier or a small cross-section here doesn't show that the real capture is slow."}, "known_error": "A random sample, of 69 levels of 25 defects, was repeated in HSE06 in a cell about twice as large, at one k-point. In gaps over 2 eV the levels moved by 0.3% of the gap on average, the relaxation energies by 1.5% of their mean and the barriers by 5% of theirs. In narrower gaps those were 1.3%, 7% and 27%, the last mostly in a few cases. Cross-sections typically moved under twofold, but at worst by over 10⁵ (in Ge). By the later, fuller set of those repeats, about one in nine distances between the minima, and one in seven Huang–Rhys factors, moved by 10% or more. Searching 26 crossings in all coordinates changed their barriers by about 20% of their mean, and lowered 5 by over 0.1 eV. In a small cell, VASP's HSE06 repeated 172 sums of the two relaxation energies to 0.3% of their mean in the wider gaps, and to 0.5% in the narrower. In one more it ended in another electronic state, and was 55% higher. A barrier that rests on an extended curve is rough. Searching 61 defects again, with three times the random moves, found a lower state at 7 of their 183 stable charges (4%).", "definitions": "Q is the mass-weighted distance along the straight line from the higher charge's minimum (x = 0) to the lower's (x = 1). A charge's relaxation energy is its energy at the other's structure above its own minimum. Its phonon energy is from the cell's curvature along Q about that minimum, and its Huang–Rhys factor counts the phonons in its relaxation. A barrier on the curves is the least classical energy at which the two states meet, with the carrier at its band's edge. Tunnelling or a crossing off the line can make a real activation energy far lower, and a repulsive centre's field adds to it. Marcus's is (released − λ)²/4λ, for the mean relaxation energy λ, where the two are within twofold. A capture is inverted if it releases more than the final charge's relaxation energy. Light's energies are vertical ones, between the level and that band's edge. They're given where they lie in the gap and both charges keep the carrier on the defect, and don't show that it glows. A width is at half height, for a Gaussian. It takes one vibration along the line for all those in the cell, and so is narrower than they would give wherever soft and stiff ones both take part. A cross-section is for direct capture by many phonons alone, into one final structure, and is the coefficient over √(3kT/m), with the density-of-states mass. It leaves out capture through excited or hydrogen-like states, other vibrations, Auger capture and light, so a real one can be far larger. The carrier is taken to be in its band, though many oxides trap holes by themselves. A host's atom between the sites, with an empty site beside it, has sometimes just swung aside by about 1 Å, with its bonds whole. A small v is a vacancy.", "notes_with_values_in_HSE06_unless_they_name_another_method": ["In this host HSE06 traps a hole with no defect, about 0.24 eV from its band's edge. So a defect binds one only by as much as its level is deeper than that.", "Some of these results are doubtful; see the notes after them."], "band_gap_eV": {"HSE06": 4.21, "DD-r²SCAN": 5.54, "HISS": 5.39, "r²SCAN": 3.02}, "level_above_valence_band_eV": {"HSE06": 2.77, "DD-r²SCAN": 3.64, "HISS": 3.58, "r²SCAN": 1.87}, "distance_between_the_minima_u½Å": {"HSE06": 3.93, "DD-r²SCAN": 3.94, "HISS": 4.04, "r²SCAN": 3.85}, "longest_move_of_an_atom_Å": {"HSE06": 0.32, "DD-r²SCAN": 0.32, "HISS": 0.33, "r²SCAN": 0.31}, "part_of_each_relaxation_energy_from_ions_beyond_the_cell_eV": 0.3, "states": [{"charge": 1, "net_spin_μB": 1, "structure_in_HSE06": "A 3-fold site of O is empty.", "relaxation_energy_eV": {"HSE06": 1.37, "DD-r²SCAN": 1.45, "HISS": 1.53, "r²SCAN": 1.24}, "phonon_energy_meV": {"HSE06": 24, "DD-r²SCAN": 25, "HISS": 25, "r²SCAN": 23}, "Huang_Rhys_factor": {"HSE06": 49.0, "DD-r²SCAN": 51.0, "HISS": 54.0, "r²SCAN": 45.0}}, {"charge": 0, "net_spin_μB": 0, "structure_in_HSE06": "A 3-fold site of O is empty.", "relaxation_energy_eV": {"HSE06": 1.21, "DD-r²SCAN": 1.29, "HISS": 1.35, "r²SCAN": 1.09}, "phonon_energy_meV": {"HSE06": 25, "DD-r²SCAN": 25, "HISS": 25, "r²SCAN": 24}, "Huang_Rhys_factor": {"HSE06": 40.0, "DD-r²SCAN": 43.0, "HISS": 45.0, "r²SCAN": 37.0}}], "electron_capture": {"reaction": "v_O(+1) + e⁻ → v_O(0)", "centre": "attractive", "energy_released_eV": {"HSE06": 1.44, "DD-r²SCAN": 1.9, "HISS": 1.81, "r²SCAN": 1.15}, "barrier_rests_on_an_extended_curve_in": "HSE06 and r²SCAN", "barrier_on_the_curves_eV": {"HSE06": 0.02, "HISS": 0.05, "r²SCAN": 0.0}, "Marcus's_barrier_eV": {"HSE06": 0.0, "DD-r²SCAN": 0.05, "HISS": 0.02, "r²SCAN": 0.0}, "emitted_light_eV": {"HSE06": 0.23, "DD-r²SCAN": 0.62, "HISS": 0.45, "r²SCAN": 0.06}, "its_width_at_0_K_eV": {"DD-r²SCAN": 0.47}, "absorbed_light_that_frees_the_carrier_eV": {"HSE06": 2.81, "DD-r²SCAN": 3.36, "HISS": 3.34, "r²SCAN": 2.39}, "doubts_on_the_cross_section": "A value over 1.6e-13 cm² passes what s-wave scattering allows at 300 K, so it only shows that the capture is very fast.", "direct_multiphonon_cross_section_at_300_K_cm²": {"HSE06": 1.8e-12, "DD-r²SCAN": 1.7e-13, "HISS": 6.9e-13, "r²SCAN": 2.6e-12}, "its_range_among_the_hybrids_in_decades": 1.0, "in_HSE06": {"coupling_eV_per_u½Å": 0.13, "coupling_taken_at": "v_O(0)", "Sommerfeld_factor_at_300_K": 7.7, "coefficient_at_300_K_cm³_per_s": 4.1e-05, "cross_section_cm²": {"150 K": 3.4e-12, "450 K": 1.2e-12}, "its_activation_energy_near_300_K_eV": -0.02}}, "hole_capture": {"reaction": "v_O(0) + h⁺ → v_O(+1)", "centre": "neutral", "energy_released_eV": {"HSE06": 2.77, "DD-r²SCAN": 3.64, "HISS": 3.58, "r²SCAN": 1.87}, "barrier_rests_on_an_extended_curve_in": "DD-r²SCAN", "barrier_on_the_curves_eV": {"r²SCAN": 0.09}, "Marcus's_barrier_eV": {"HSE06": 0.43, "DD-r²SCAN": 0.94, "HISS": 0.79, "r²SCAN": 0.11}, "emitted_light_eV": {"HSE06": 1.4, "DD-r²SCAN": 2.18, "HISS": 2.05, "r²SCAN": 0.63}, "its_width_at_0_K_eV": {"HSE06": 0.52, "DD-r²SCAN": 0.54, "HISS": 0.55, "r²SCAN": 0.5}, "absorbed_light_that_frees_the_carrier_eV": {"HSE06": 3.97, "DD-r²SCAN": 4.92, "HISS": 4.94, "r²SCAN": 2.96}, "direct_multiphonon_cross_section_at_300_K_cm²": {"HSE06": 2.3e-19, "DD-r²SCAN": 2.6e-24, "HISS": 5.9e-23, "r²SCAN": 5.3e-16}, "its_range_among_the_hybrids_in_decades": 4.9, "in_HSE06": {"coupling_eV_per_u½Å": 0.0096, "coupling_taken_at": "v_O(+1)", "Sommerfeld_factor_at_300_K": 1.0, "coefficient_at_300_K_cm³_per_s": 1.4e-12, "cross_section_cm²": {"150 K": 2.6e-20, "450 K": 1.4e-18}, "its_activation_energy_near_300_K_eV": 0.11}}, "agreement_between_methods": {"the_level_lies": {"in the gap's upper half": "HSE06, DD-r²SCAN, HISS and r²SCAN"}, "the_lower_barrier_on_the_curves_is": {"the electron's": "HSE06, DD-r²SCAN, HISS and r²SCAN"}, "the_electron's_capture_is": {"inverted": "HSE06, DD-r²SCAN, HISS and r²SCAN"}, "the_hole's_capture_is": {"inverted": "HSE06, DD-r²SCAN, HISS and r²SCAN"}, "range_of_λ_among_the_hybrids_as_percent_of_its_mean": 11}, "atoms_in_HSE06": {"orbital_that_takes_the_carrier": "By Löwdin's projections at x = 0.5 and one k-point, which can make like atoms differ, it has 38% on Ga1 (mostly p), 9% on Ga2 (mostly p), 9% on Ga3 (mostly p), 5% on O3 (mostly p) and 5% on O2 (mostly p), and 3% on the half of the atoms that is furthest from the defect.", "bonds_and_near_distances_that_change_most_Å_from_+1_to_0": ["Ga2–Ga1 3.493 → 3.021", "Ga1–Ga3 3.501 → 3.049", "Ga2–Ga3 3.336 → 3.110", "Ga1–O4 1.872 → 2.008", "Ga2–O5 1.924 → 2.050", "O6–Ga3 1.925 → 2.038", "Ga1–O2 1.840 → 1.913", "O3–Ga1 1.840 → 1.914", "O1–Ga4 2.202 → 2.139"], "shortest_distances_between_a_vacancy's_neighbours_Å": ["Ga–Ga 3.34 → 3.11 (3.04 in the perfect crystal)", "Ga–Ga 3.49 → 3.02 (3.30 in the perfect crystal)", "Ga–Ga 3.50 → 3.05 (3.30 in the perfect crystal)"], "columns": "atom | place at x = 0, in Å from the defect's middle | move to x = 1, in Å | moments at x = 0 and 1, in μB | Bader charges likewise", "nearest_atoms": ["Ga1 | -0.43 0.00 -1.76 | 0.05 0.00 0.32 | 0.41 0.00 | 1.42 1.05", "Ga2 | -0.41 -1.67 1.31 | 0.04 0.12 -0.16 | 0.08 0.00 | 1.96 1.85", "Ga3 | -0.41 1.67 1.31 | 0.04 -0.11 -0.14 | 0.08 0.00 | 1.96 1.87", "O1 | 1.49 -1.48 1.78 | 0.03 -0.01 0.01 | 0.01 0.00 | -1.34 -1.35", "O2 | -1.45 1.50 -2.04 | 0.00 -0.03 0.01 | 0.06 0.00 | -1.32 -1.33", "O3 | -1.45 -1.51 -2.05 | 0.00 0.03 0.01 | 0.06 0.00 | -1.32 -1.33", "O4 | 0.87 0.00 -3.10 | -0.02 0.00 0.08 | 0.04 0.00 | -1.34 -1.34", "O5 | -0.52 -3.07 2.62 | 0.01 0.04 -0.06 | 0.00 0.00 | -1.35 -1.35", "O6 | -0.53 3.07 2.62 | 0.01 -0.04 -0.06 | 0.00 0.00 | -1.35 -1.35", "Ga4 | 1.38 -3.08 3.29 | -0.01 0.03 -0.04 | 0.00 0.00 | 2.04 2.04"]}, "curves_in_HSE06": {"columns": "x | Q in u½Å | the cell's energy in eV above its own minimum, of v_O(+1) | of v_O(0). Brackets mark a point that the curve leaves out, as one charge's electrons are changing their state there or before it, and a dash one that wasn't obtained.", "points": ["-1.73 | -6.81 | 2.527 | –", "-1.21 | -4.76 | 1.363 | (3.063)", "-0.77 | -3.04 | 0.588 | (2.241)", "-0.37 | -1.44 | 0.135 | (1.517)", "0.00 | 0.00 | 0.000 | 0.909", "0.25 | 0.98 | 0.066 | 0.546", "0.50 | 1.97 | 0.264 | 0.257", "0.75 | 2.95 | 0.599 | 0.068", "1.00 | 3.93 | 1.071 | 0.000", "1.36 | 5.37 | 2.003 | 0.160", "1.70 | 6.68 | 3.080 | 0.621", "2.03 | 7.97 | (4.221) | 1.424", "2.35 | 9.25 | – | 2.633"]}, "host_crystal": {"primitive_cell_Å": ["0.0000 3.0398 0.0000", "-1.3888 0.0000 5.6410", "6.1283 -1.5199 0.0022"], "supercell_matrix": [[-2, -2, -1], [-4, 1, 0], [1, -1, -2]], "nearest_image_Å": 12.6, "means_over_directions_in_r²SCAN": {"optical_permittivity": 3.78, "static_permittivity": 11.0, "mean_longitudinal_optical_phonon_meV": 80}, "masses_of_one_band_and_valley_in_HSE06": {"electron": {"density_of_states": 0.27, "harmonic_mean": 0.27}, "hole": {"density_of_states": 3.7, "harmonic_mean": 3.6}}}, "notes_on_the_results": {"notes_with_values_in_HSE06_unless_they_name_another_method": ["v_O(+1) is never the lowest charge (a negative U), by at least 0.55 eV: +2 and 0 are equal at 2.77 eV from the valence band's edge, though their lowest states and its own aren't all on one kind of site.", "This v_O(0) lies 0.55 eV above the lowest that was found at that charge, which lies on site 3 of O's 3 kinds (3 Ga at a mean 1.87 Å in the crystal). The level between the two charges' lowest states, which needs a change of site, is at 2.22 eV from the valence band's edge."]}, "run_times": ["HSE06 relaxation and search for lower electronic states in our DFT code, 3 runs (169 atoms): 20 to 25 s each on one H200.", "HSE06 relaxation and search for lower electronic states in our DFT code (169 atoms): 21 s on one H100.", "HSE06 in our DFT code: both charges' relaxations, the points of both curves, and the searches for lower electronic states (169 atoms): 165 s on one H200.", "HSE06 relaxation of the perfect supercell, and band edges in the primitive cell, in our DFT code (170 atoms): 19 s on one H200.", "HSE06 electron–phonon couplings with the band edges in our DFT code (169 atoms): 155 s on one H200.", "DD-r²SCAN in our DFT code: both charges' relaxations, the points of both curves, and the searches for lower electronic states (169 atoms): 232 s on one H200.", "DD-r²SCAN relaxation of the perfect supercell, and band edges in the primitive cell, in our DFT code (170 atoms): 17 s on one H200.", "HISS in our DFT code: both charges' relaxations, the points of both curves, and the searches for lower electronic states (169 atoms): 224 s on one H200.", "HISS relaxation of the perfect supercell, and band edges in the primitive cell, in our DFT code (170 atoms): 51 s on one H200.", "r²SCAN in our DFT code: both charges' relaxations, the points of both curves, and the searches for lower electronic states (169 atoms): 629 s on 32 vCPUs (AMD EPYC).", "r²SCAN relaxation of the perfect supercell, and band edges in the primitive cell, in our DFT code (170 atoms): 20 s on 32 vCPUs (AMD EPYC)."]}